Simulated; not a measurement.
{"formula": "MnAu5", "space_group": "P-62m", "property": "electric field gradients and quadrupole couplings", "method": {"name": "r²SCAN", "program": "dft", "known_error": "These runs use the DFT code's usual PAW data, as the ground state did."}, "notes": ["The gradients are for atoms at rest. Vzz is the tensor's principal value of largest size. A coupling is the size of eQVzz/h, for the isotope's tabulated quadrupole moment Q (Stone, IAEA, INDC(NDS)-0833, 2021). A site's number counts its element's sites in the structure's order.", "Spin–orbit coupling is left out, which can move the gradients at and beside Au. In our tests it moved some heavy elements' by next to nothing, and Bi's in Bi₂Se₃ by over half.", "The gradients are those of the magnetic state, whose order, uneven filling of the orbitals or slight distortion can give a site a gradient or an asymmetry that the structure's symmetry forbids. Where it makes a site's atoms differ, the largest is given. An NQR line leaves out the hyperfine field of that order, which would split it.", "The remaining notes are on the crystal's structure and ground state.", "r²SCAN can give a metal moments that are too large, or that the real one lacks, and can choose the wrong order."], "caution": "Some of these results are doubtful; see the notes after them.", "structure": {"cell": {"a": 5.001, "c": 4.78}, "sites": [["Mn", "1a", 0, 0, 0], ["Au", "2c", "1/3", "2/3", 0], ["Au", "3g", 0.3264, 0, 0.5]], "relaxed_in": "r²SCAN", "starting_structure": "a calculated one from the Alexandria database"}, "values": {"sites": {"Mn": {"Vzz_1e21_V_per_m2": -0.54, "asymmetry": 0.41, "isotope": "55Mn", "quadrupole_coupling_size_MHz": 4.3, "highest_NQR_line_MHz": 1.25}, "Au1": {"Vzz_1e21_V_per_m2": -3.69, "asymmetry": 0.22, "Vzz_axis": "along c", "isotope": "197Au", "quadrupole_coupling_size_MHz": 48.8, "highest_NQR_line_MHz": 24.6}, "Au2": {"Vzz_1e21_V_per_m2": 6.82, "asymmetry": 0.52, "Vzz_axis": "along c", "isotope": "197Au", "quadrupole_coupling_size_MHz": 90.2, "highest_NQR_line_MHz": 47.1}}}, "ground_state": {"method": "r²SCAN", "program": "dft", "energy_above_hull_meV_per_atom": 29, "magnetic_order": "antiferromagnetic"}, "notes_on_the_results": {"notes": ["At Au1, a coarser mesh of k-points changes the gradient by 12%.", "At Au2, a coarser mesh of k-points changes the gradient by 7%.", "By Löwdin's projections in the DFT code, Au1's d orbitals hold 9.76 electrons, and dxy + dx²−y² − (dxz + dyz)/2 − dz² is −0.02, with z along the axis of Vzz; Au2's d orbitals hold 9.76 electrons, and dxy + dx²−y² − (dxz + dyz)/2 − dz² is +0.01, with z along the axis of Vzz. These counts move charge from anions to cations, so they compare only between sites with like neighbours, and to about 0.03 electron. A positive imbalance makes Vzz more positive, but uneven p orbitals, which aren't counted, often outweigh it.", "The gradient at Au1 and Au2 is less sure than the known error says. Those of linear gold(I) were 11 to 38% too small, and those of square-planar gold(III) up to 1.9 mm/s off, most of all where the measured one is near zero.", "At Mn, a coarser mesh of k-points may change the gradient by up to a quarter, or by 0.04 × 10²¹ V/m² where it is small.", "The remaining notes are on the crystal's structure and ground state.", "Another structure of this formula, one from Alexandria in space group Pmmn, lies 15 meV per atom below the crystal.", "A non-collinear magnetic order, of which none was calculated, is likely to be lower."]}, "run_times": {"this_property": ["r²SCAN single point with electric field gradients (12 atoms, 900 k-points, spin-polarised): 57 s on 16 vCPUs (Intel Xeon).", "r²SCAN single point with electric field gradients on a coarser k-mesh as a check (12 atoms, 392 k-points, spin-polarised): 1.8 min on 4 vCPUs (Intel Xeon).", "r²SCAN single point (12 atoms, 392 k-points, spin-polarised): 54 s on 16 vCPUs (Intel Xeon).", "Together these used 37 vCPU-minutes."]}}